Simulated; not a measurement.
{"material": "amorphous SiO₂/largely crystalline HfO₂ with an oxide layer of 75% Al and 25% Ce", "family": "dipole layers between amorphous silica and largely crystalline hafnia", "design": {"dopant": "Al", "codopant": "Ce", "share": 25}, "added_cations_1e14_per_cm2": {"Al": 5.44, "Ce": 1.81}, "method": "Learned potentials made this structure. NEP89 quenched the two films, and PET-MAD relaxed them, and then, with every mass set to 25 u, melted the middle of the stack at 5000 K, held it at 3200 K for 4.5 ps, cooled it to 1400 K in 9 ps and then to 100 K, and relaxed it. r²SCAN at 500 eV (PAW, Γ point, dipole correction) then relaxed it for up to 12 steps, towards 0.12 eV/Å. Atoms tagged 0 stayed where the potentials put them, and those tagged 2 moved as one body. The undoped stacks' and crystalline oxides' values were calculated beforehand in the DFT code, with the same PAW files. A threshold shift is the vacuum step of a blank, which is the same stack with a layer of HfO₂, less this stack's.", "check_against_measurements": "This method missed its check: for six elements, differences between mean shifts were 0.32 V off, where 0.25 was allowed and predicting no change gives 0.44. That supports a large change's direction, and not its size. The other quantities are unchecked. Measured with Al alone, in other stacks: +40 mV for each 10¹⁴/cm² (Suarez-Segovia et al., IEEE Electron Device Letters), and +0.12 V for 0.56 nm of its oxide (Zheng et al., IEEE Transactions on Electron Devices, 2022). No measured shift was compared for Ce.", "limits": "There is no silicon channel, gate metal or fixed charge, and the layer was put at the interface by hand. The potentials have no explicit long-range electrostatics. PET-MAD's energies favour large dipoles more than r²SCAN's do, so it probably exaggerates differences between layers. The slab's free faces can set its gap. The melt's height is fixed by an assumed volume for each oxide, which the added thickness mostly repeats.", "note": "This is one small glass. Its step scatters from glass to glass by 0.6 to 1.2 V, depending on the layer, so only the mean of many is a prediction. A state's shares are as the DFT code divides it among the atoms, and another division would give other shares.", "zero_of_the_shifts": "The blank only adds HfO₂ to HfO₂, which should shift nothing, yet its vacuum step lies 0.26 ± 0.05 V from that of the stack with no layer, for an unknown cause. So the zero of these shifts is unsure by about that much, and those from the blank were mostly more negative than the measured ones. This layer's mean shift is negative from the blank and positive from the stack with no layer, so the calculation doesn't show which way it moves a threshold.", "threshold_shift_of_all_cells_V": {"mean": -0.021, "standard_error": 0.073, "cells": 122, "mean_from_the_stack_with_no_layer": 0.248}, "r2SCAN": {"vacuum_step_hafnia_less_silica_eV": -1.868, "slab_gap_eV": 2.453, "highest_filled_state_shares": {"Si": 0.01, "O": 0.82, "Hf": 0.0, "Al": 0.0, "Ce": 0.16}, "lowest_empty_state_shares": {"Si": 0.0, "O": 0.04, "Hf": 0.0, "Al": 0.0, "Ce": 0.96}, "threshold_shift_V": 0.268, "largest_force_left_eV_per_angstrom": 0.275, "dopants": {"Al": {"effective_coordination_number": 4.28, "oxygen_bond_angstrom": 1.815, "share_of_its_oxygens_on_Si": 0.16, "share_of_its_oxygens_on_Hf": 0.74}, "Ce": {"effective_coordination_number": 4.08, "oxygen_bond_angstrom": 2.144, "share_of_its_oxygens_on_Si": 0.57, "share_of_its_oxygens_on_Hf": 0.29}}, "Si_O_Si_bridges": 41, "oxygens_on_one_Si": 14, "O_O_bonds": 0}, "structure_from_the_learned_potentials": {"cell_angstrom": [10.5, 10.5, 29.0], "elements": "Si Si Si Si O Si O O O O O O O O Si O Si O O O O Si Si O Si O Si Si O Si O Si O O Si O O Si Si O Si O O O Si O Si O O O O O O O O Si O O O Si O O O O O O Si O O O Si O O O O Hf Hf Hf O O Hf O Hf O Hf O O Hf O O Hf Hf O O Hf Hf O O Hf Hf O O O O Hf O O Hf O Hf O O Hf O O O O O O O Hf O O O O Hf Hf O O O O O Hf Hf O O O O O O O O Hf Hf Al O O O Ce Al O Al Al Al O O O O Al O Ce O O O O", "tags": "101101010100101010011001100100000010100100011100110111110010110101011110122222222111122111122121111111221112212121212212111211212211122212122222111111111111111111111", "positions_angstrom": [[7.823, 7.429, 13.188], [0.029, 0.477, 6.387], [3.89, 0.163, 11.733], [1.414, 0.965, 10.032], [0.359, 4.674, 5.748], [10.108, 3.434, 10.85], [9.82, 3.483, 7.77], [9.474, 7.254, 13.115], [0.684, 6.24, 7.957], [1.564, 5.496, 13.415], [0.181, 1.954, 5.735], [3.672, 9.9, 8.039], [10.325, 7.249, 10.458], [10.15, 7.222, 5.759], [4.791, 3.802, 9.676], [7.643, 7.976, 5.836], [10.351, 6.02, 9.371], [6.54, 6.491, 7.635], [8.519, 3.264, 5.467], [4.779, 10.297, 10.396], [9.824, 9.464, 11.949], [5.299, 6.483, 8.646], [2.772, 0.63, 7.438], [4.725, 1.257, 12.554], [8.295, 9.744, 11.465], [7.267, 3.893, 7.689], [9.726, 9.904, 8.908], [7.04, 4.556, 14.124], [4.418, 3.445, 8.138], [9.18, 8.419, 6.263], [9.658, 9.838, 5.587], [4.358, 3.107, 6.568], [4.987, 6.878, 5.556], [2.139, 1.494, 8.666], [10.427, 7.946, 11.962], [1.559, 10.446, 6.595], [7.474, 8.374, 11.882], [0.732, 6.16, 6.327], [6.57, 6.749, 6.046], [5.284, 8.014, 9.178], [3.713, 6.039, 6.219], [9.44, 8.628, 7.882], [3.912, 6.239, 7.823], [5.902, 2.721, 10.158], [4.168, 9.146, 9.407], [3.759, 6.651, 12.212], [8.556, 4.02, 8.644], [9.779, 0.637, 7.831], [3.71, 9.305, 12.609], [9.841, 3.621, 12.411], [2.232, 6.563, 5.826], [0.384, 2.063, 10.549], [5.459, 5.31, 9.728], [7.656, 0.59, 12.07], [8.634, 3.274, 10.09], [0.612, 1.392, 16.143], [7.074, 5.351, 5.396], [8.817, 5.601, 8.967], [9.269, 3.118, 17.75], [9.993, 3.36, 6.158], [0.411, 4.709, 10.194], [2.458, 0.697, 11.225], [3.708, 4.437, 5.871], [0.646, 10.055, 9.674], [3.584, 1.677, 6.479], [1.46, 7.995, 12.398], [7.146, 3.866, 6.064], [3.603, 3.808, 10.774], [2.994, 8.393, 10.266], [8.428, 9.952, 9.858], [2.988, 8.018, 11.876], [5.812, 2.971, 5.834], [9.773, 1.481, 15.252], [0.761, 6.659, 23.551], [7.765, 6.659, 23.544], [4.264, 0.04, 22.074], [6.013, 2.704, 23.174], [7.764, 0.042, 22.075], [6.014, 4.175, 21.781], [9.516, 6.704, 21.588], [9.513, 2.704, 23.181], [2.029, 7.682, 17.499], [5.859, 6.853, 19.53], [8.308, 0.746, 17.739], [0.976, 9.339, 18.259], [6.015, 6.703, 21.588], [9.514, 4.175, 21.79], [7.972, 1.815, 16.032], [7.735, 2.783, 19.736], [4.192, 2.734, 18.99], [6.375, 2.069, 11.906], [7.764, 5.29, 22.071], [7.76, 3.852, 23.601], [0.744, 5.504, 19.797], [0.764, 5.292, 22.077], [7.713, 4.295, 18.412], [0.931, 2.732, 19.259], [3.917, 2.339, 16.256], [0.52, 4.326, 17.916], [2.583, 1.45, 19.498], [0.779, 5.468, 16.168], [6.134, 3.626, 13.132], [2.51, 1.455, 21.591], [2.513, 9.428, 21.79], [9.532, 1.605, 19.257], [0.853, 0.194, 19.909], [5.853, 8.09, 16.75], [0.762, 0.042, 22.077], [6.016, 1.452, 21.591], [4.459, 3.808, 17.322], [2.51, 6.706, 21.593], [7.877, 0.235, 20.009], [4.264, 5.291, 22.072], [8.144, 3.604, 14.867], [4.265, 6.657, 23.547], [4.237, 5.644, 20.022], [9.513, 9.426, 21.785], [4.264, 3.85, 23.599], [2.605, 5.05, 17.978], [6.014, 9.424, 21.784], [6.052, 1.45, 19.412], [0.871, 8.001, 19.754], [7.651, 5.582, 19.98], [0.763, 1.41, 23.552], [9.508, 8.814, 18.213], [9.451, 7.074, 19.478], [2.514, 2.704, 23.177], [6.394, 2.901, 17.493], [7.762, 9.101, 23.602], [0.76, 9.102, 23.602], [2.966, 10.488, 17.911], [5.967, 5.553, 17.881], [2.497, 6.636, 19.446], [2.512, 7.954, 23.178], [4.264, 9.099, 23.601], [0.764, 3.852, 23.604], [0.293, 0.698, 17.595], [7.764, 1.409, 23.55], [7.508, 8.046, 19.344], [4.263, 1.408, 23.546], [2.514, 4.177, 21.788], [9.513, 1.455, 21.594], [6.014, 7.953, 23.174], [9.513, 7.953, 23.174], [5.555, 6.43, 16.271], [6.95, 0.38, 15.297], [6.037, 10.227, 18.275], [7.021, 8.127, 14.418], [3.397, 4.594, 12.78], [4.614, 9.28, 17.705], [3.894, 5.93, 15.968], [3.345, 0.686, 16.147], [2.288, 6.222, 16.529], [6.147, 9.33, 15.374], [1.08, 2.932, 16.429], [4.26, 8.01, 18.96], [7.433, 5.845, 13.214], [6.162, 5.106, 15.356], [7.814, 9.655, 18.553], [1.771, 0.511, 15.475], [0.398, 4.061, 14.241], [2.228, 3.13, 13.656], [4.484, 9.882, 15.929], [4.31, 0.462, 20.064], [9.311, 5.638, 18.062]]}, "structure_after_r2SCAN": {"cell_angstrom": [10.5, 10.5, 29.0], "elements": "Si Si Si Si O Si O O O O O O O O Si O Si O O O O Si Si O Si O Si Si O Si O Si O O Si O O Si Si O Si O O O Si O Si O O O O O O O O Si O O O Si O O O O O O Si O O O Si O O O O Hf Hf Hf O O Hf O Hf O Hf O O Hf O O Hf Hf O O Hf Hf O O Hf Hf O O O O Hf O O Hf O Hf O O Hf O O O O O O O Hf O O O O Hf Hf O O O O O Hf Hf O O O O O O O O Hf Hf Al O O O Ce Al O Al Al Al O O O O Al O Ce O O O O", "tags": "101101010100101010011001100100000010100100011100110111110010110101011110122222222111122111122121111111221112212121212212111211212211122212122222111111111111111111111", "positions_angstrom": [[7.93, 7.215, 13.102], [0.029, 0.477, 6.387], [3.868, 0.176, 11.744], [1.408, 0.966, 10.028], [0.359, 4.674, 5.748], [10.116, 3.432, 10.835], [9.82, 3.483, 7.77], [9.568, 7.118, 13.092], [0.684, 6.24, 7.957], [1.718, 5.526, 13.123], [0.181, 1.954, 5.735], [3.672, 9.9, 8.039], [10.358, 7.217, 10.448], [10.15, 7.222, 5.759], [4.844, 3.791, 9.644], [7.643, 7.976, 5.836], [10.36, 5.995, 9.351], [6.54, 6.491, 7.635], [8.519, 3.264, 5.467], [4.794, 10.328, 10.409], [9.847, 9.365, 11.991], [5.299, 6.483, 8.646], [2.772, 0.63, 7.438], [4.722, 1.265, 12.56], [8.336, 9.63, 11.479], [7.267, 3.893, 7.689], [9.726, 9.904, 8.908], [7.311, 4.378, 13.996], [4.418, 3.445, 8.138], [9.18, 8.419, 6.263], [9.658, 9.838, 5.587], [4.358, 3.107, 6.568], [4.987, 6.878, 5.556], [2.139, 1.494, 8.666], [10.507, 7.874, 11.944], [1.559, 10.446, 6.595], [7.508, 8.267, 11.938], [0.732, 6.16, 6.327], [6.57, 6.749, 6.046], [5.288, 8.016, 9.196], [3.713, 6.039, 6.219], [9.44, 8.628, 7.882], [3.912, 6.239, 7.823], [5.956, 2.702, 10.083], [4.188, 9.169, 9.402], [3.909, 6.71, 12.091], [8.556, 4.02, 8.644], [9.779, 0.637, 7.831], [3.731, 9.316, 12.609], [9.875, 3.669, 12.387], [2.232, 6.563, 5.826], [0.368, 2.047, 10.552], [5.494, 5.303, 9.719], [7.656, 0.436, 12.091], [8.64, 3.266, 10.083], [1.189, 1.573, 15.877], [7.074, 5.351, 5.396], [8.817, 5.601, 8.967], [9.9, 3.317, 17.503], [9.993, 3.36, 6.158], [0.426, 4.68, 10.144], [2.446, 0.701, 11.226], [3.708, 4.437, 5.871], [0.632, 10.054, 9.69], [3.584, 1.677, 6.479], [1.527, 7.995, 12.379], [7.146, 3.866, 6.064], [3.665, 3.767, 10.734], [2.991, 8.458, 10.251], [8.44, 9.879, 9.882], [3.052, 8.03, 11.842], [5.812, 2.971, 5.834], [10.309, 1.705, 15.031], [1.373, 6.87, 23.226], [8.377, 6.87, 23.219], [4.876, 0.251, 21.748], [6.626, 2.915, 22.849], [8.376, 0.253, 21.75], [6.626, 4.386, 21.456], [10.128, 6.914, 21.263], [10.125, 2.915, 22.856], [2.616, 7.889, 17.226], [6.448, 7.056, 19.132], [8.916, 0.914, 17.464], [1.552, 9.529, 17.985], [6.627, 6.914, 21.263], [10.126, 4.386, 21.465], [8.458, 1.802, 15.773], [8.314, 2.976, 19.431], [4.814, 2.914, 18.606], [6.393, 1.886, 11.766], [8.376, 5.501, 21.746], [8.372, 4.063, 23.276], [1.355, 5.704, 19.488], [1.376, 5.503, 21.752], [8.312, 4.466, 18.091], [1.535, 2.934, 19.009], [4.502, 2.476, 15.873], [1.132, 4.524, 17.66], [3.194, 1.689, 19.184], [1.344, 5.648, 15.911], [6.54, 3.29, 13.101], [3.122, 1.666, 21.266], [3.125, 9.639, 21.465], [10.14, 1.81, 18.978], [1.472, 0.392, 19.609], [6.322, 8.177, 16.745], [1.374, 0.253, 21.752], [6.628, 1.663, 21.266], [5.105, 3.982, 16.874], [3.122, 6.917, 21.268], [8.503, 0.432, 19.704], [4.876, 5.502, 21.747], [8.547, 3.724, 14.821], [4.878, 6.868, 23.222], [4.868, 5.84, 19.686], [10.125, 9.637, 21.46], [4.877, 4.06, 23.274], [3.244, 5.258, 17.644], [6.627, 9.635, 21.459], [6.624, 1.677, 19.076], [1.451, 8.198, 19.468], [8.233, 5.767, 19.644], [1.375, 1.62, 23.227], [10.086, 9.003, 17.91], [10.04, 7.265, 19.164], [3.126, 2.915, 22.852], [6.999, 2.966, 17.187], [8.374, 9.312, 23.276], [1.373, 9.313, 23.277], [3.542, 10.699, 17.624], [6.588, 5.702, 17.511], [3.124, 6.841, 19.141], [3.124, 8.165, 22.853], [4.876, 9.31, 23.276], [1.376, 4.063, 23.279], [0.869, 0.884, 17.326], [8.376, 1.62, 23.226], [8.117, 8.242, 19.085], [4.875, 1.618, 23.221], [3.126, 4.388, 21.463], [10.125, 1.666, 21.269], [6.626, 8.164, 22.849], [10.125, 8.164, 22.849], [6.121, 6.608, 15.831], [7.624, 0.184, 15.108], [6.627, 10.419, 17.99], [7.117, 7.736, 14.479], [3.548, 4.638, 12.689], [5.118, 9.501, 17.565], [4.404, 6.279, 15.548], [3.901, 0.826, 15.818], [2.847, 6.436, 16.241], [6.609, 9.312, 15.327], [1.675, 3.09, 16.202], [4.77, 8.265, 18.838], [7.511, 5.663, 13.02], [6.329, 4.895, 15.183], [8.409, 9.836, 18.29], [2.307, 0.645, 15.198], [0.582, 4.152, 14.137], [2.33, 3.174, 13.526], [5.018, 9.987, 15.716], [4.908, 0.662, 19.739], [9.9, 5.834, 17.757]]}, "run_times": ["melt and quench of 2 cells with the learned potential PET-MAD, 64 runs (165 atoms): 2,062 to 5,563 s each on 4 vCPUs (AMD EPYC, Intel Xeon).", "r²SCAN relaxation, 128 runs (165 atoms): 349 to 7,947 s each on 16 vCPUs (AMD EPYC, Intel Xeon).", "HSE06 single point, 4 runs (165 atoms): 695 to 924 s each on 16 vCPUs (AMD EPYC)."]}